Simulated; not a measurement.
{"formula": "Mg4InGa3", "space_group": "P4/mmm", "property": "relaxed structure and formation energy", "method": {"name": "r²SCAN", "program": "dft", "known_error": "On alloys and other crystals with few anions or none in our tests, it missed measured formation enthalpies by 0.05 eV per atom and volumes by 1.5% on average. Its competing phases and elements may have used any of our builds. Put on one zero, their energies agreed within 0.13 meV per atom in nine of ten, but about one magnetic run in fifty ended in another state."}, "notes": ["DFT took every step of the relaxation. No distortion of lower symmetry was looked for, except any that an order of spins or orbitals brings, so the crystal may be unstable against one.", "The hull is built from a list of measured and predicted phases of these elements, in the same method. Most of those were relaxed by a learned potential and then loosely by DFT, which in a few left the potential's cell as it was.", "The states at the Fermi level are averaged over about 0.1 eV.", "A label such as Ga1 counts that element's sites, in the structure's order.", "The formation energy is relative to hcp Mg, tetragonal In and α-Ga.", "Our list of phases has no other structure of this formula, so none was compared."], "caution": "Some of these results are doubtful; see the notes after them.", "values": {"formation_energy_eV_per_atom": -0.1, "energy_above_hull_meV_per_atom": 64, "cohesive_energy_eV_per_atom": 2.32, "band_gap_eV": 0.0, "states_at_fermi_level_per_eV_per_atom": 0.29, "unenhanced_sommerfeld_coefficient_mJ_per_K2_per_mol_of_atoms": 0.69, "density_g_per_cm3": 4.41, "volume_Å3_per_atom": 19.82, "magnetic_order": "none", "dimensions_of_bonding": 3, "is_polar": false, "nearest_neighbours_Å": {"Mg–Ga": 2.9, "Mg–In": 3.0}, "neighbours": {"Mg": "6 Ga (4 at 2.90 and 2 at 3.00 Å), 2 In at 3.00 Å and 5 Mg (1 at 3.26 and 4 at 3.40 Å)", "In": "8 Mg at 3.00 Å and 6 Ga (4 at 3.40 and 2 at 3.43 Å)", "Ga1": "8 Mg at 2.90 Å, 4 Ga at 3.40 Å and 2 In at 3.43 Å", "Ga2": "8 Mg at 3.00 Å and 4 In at 3.40 Å", "Ga3": "8 Mg at 2.90 Å [cube]"}, "lowest_mixture_of_other_formulas": [{"formula": "MgGa", "space_group": "Cmcm", "share_of_atoms": 0.75, "formation_energy_eV_per_atom": -0.173, "structure_is_by_analogy": true}, {"formula": "MgIn", "space_group": "P4/mmm", "share_of_atoms": 0.25, "formation_energy_eV_per_atom": -0.136, "structure_is_from": "the Materials Project"}], "energy_above_that_mixture_meV_per_atom": 64, "lower_form_from_a_second_start": {"space_group": "P4/mmm", "cell": {"a": 4.389, "c": 8.129}, "sites": [["Mg", "4i", 0, 0.5, 0.2635], ["In", "1a", 0, 0, 0], ["Ga", "1b", 0, 0, 0.5], ["Ga", "1c", 0.5, 0.5, 0], ["Ga", "1d", 0.5, 0.5, 0.5]]}}, "structure": {"cell": {"a": 4.808, "c": 6.858}, "sites": [["Mg", "4i", 0, 0.5, 0.2623], ["In", "1a", 0, 0, 0], ["Ga", "1b", 0, 0, 0.5], ["Ga", "1c", 0.5, 0.5, 0], ["Ga", "1d", 0.5, 0.5, 0.5]], "relaxed_in": "r²SCAN", "before_relaxation": {"source": "a calculated one from the Alexandria database", "space_group": "P4/mmm", "cell": {"a": 4.812, "c": 7.097}, "sites": [["Mg", "4i", 0, 0.5, 0.2608], ["In", "1a", 0, 0, 0], ["Ga", "1b", 0, 0, 0.5], ["Ga", "1c", 0.5, 0.5, 0], ["Ga", "1d", 0.5, 0.5, 0.5]]}}, "notes_on_the_results": {"notes": ["Started from a learned potential's guess instead, DFT relaxes the crystal into another form, with space group P4/mmm and 19.57 Å³ per atom, which is 19 meV per atom lower, and which the energy above the hull doesn't count.", "Neighbours in that form: Mg has 6 Ga (4 at 2.92 and 2 at 3.07 Å), 2 In at 3.07 Å and 4 Mg at 3.10 Å [cuboctahedron]. In has 8 Mg at 3.07 Å and 4 Ga at 3.10 Å [cuboctahedron]. Ga1 has 8 Mg at 2.92 Å and 4 Ga at 3.10 Å [cuboctahedron]. Ga2 has 8 Mg at 3.07 Å and 4 In at 3.10 Å [cuboctahedron]. Ga3 has 8 Mg at 2.92 Å and 4 Ga at 3.10 Å [cuboctahedron].", "The other values and the later notes are of the crystal, and not of that form.", "No moments survive from a start with parallel spins.", "Its electrons could fill whole bands, but these overlap the next by at least 1.14 eV."]}, "run_times": {"relaxation_and_ground_state": ["The learned potential PET-MAD, first guess at the structure, which DFT may not use (8 atoms): 14 s on 4 vCPUs (AMD EPYC).", "r²SCAN single point, 12 runs (8 atoms): from 6 s (192 k-points, light settings) to 13 s (500 k-points) on 4 vCPUs (AMD EPYC), summing to 1.9 min.", "r²SCAN single point, 2 runs (16 atoms, 96 k-points, spin-polarised, light settings): 7 to 8 s each on 16 vCPUs (AMD EPYC).", "r²SCAN relaxation, 3 runs (8 atoms): from 13 s (96 k-points, 7 steps) to 16 s (216 k-points, 6 steps) on 4 vCPUs (AMD EPYC), summing to 42 s.", "r²SCAN relaxation (8 atoms, 512 k-points, 8 steps): 14 s on 16 vCPUs (AMD EPYC).", "r²SCAN single point with band energies (8 atoms, 256 k-points, bands at 149 k-points): 15 s on 4 vCPUs (Intel Xeon).", "Together these used 20 vCPU-minutes."]}}